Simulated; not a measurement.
{"formula": "Ga2Se2S", "space_group": "Cc", "property": "Raman spectrum", "method": {"name": "harmonic modes at Γ, from force constants, Born charges and Raman tensors by perturbation theory in r²SCAN, with Placzek's formula for a powder's areas at 532 nm and 300 K, off resonance", "program": "The DFT code, with our own scripts for the modes, their symmetries and their areas", "known_error": "In our tests on 40 insulators, half of 110 measured Raman lines were met within 1.4%, and nine in ten within 7%; the line of largest area was the one that is measured strongest in 8 of 10 crystals (whose spectra we took from memory), and no efficiency was set against a measured one."}, "notes": ["Strongest means of largest area. Widths aren't calculated, and a narrow line may stand taller.", "Only a few kinds of bond are examined in naming a mode's motion, so it may also stretch others.", "Stability away from Γ wasn't calculated.", "The remaining notes are on the crystal's structure and ground state.", "The gap in r²SCAN is typically 20 to 30% too narrow, by our tests."], "caution": "Some of these results are doubtful; see the notes after them.", "values": {"lines_allowed_by_symmetry": 27, "strongest_line_cm-1": 170, "strongest_line_percent_of_area": 45, "strongest_line_efficiency_1e-9_per_cm_per_sr": 2000, "total_efficiency_1e-9_per_cm_per_sr": 4400, "lines": [{"frequency_cm-1": 53, "symmetry": "A′", "area_percent_of_strongest": 15, "kinetic_energy_and_motion": "Se 84%, Ga 16%"}, {"frequency_cm-1": 64, "symmetry": "A″", "area_percent_of_strongest": 9, "kinetic_energy_and_motion": "Se 69%, Ga 27%"}, {"frequency_cm-1": 67, "symmetry": "A′", "area_percent_of_strongest": 3, "kinetic_energy_and_motion": "Ga 51%, Se 39%"}, {"frequency_cm-1": 77, "symmetry": "A″", "area_percent_of_strongest": 7, "kinetic_energy_and_motion": "Se 68%, Ga 28%"}, {"frequency_cm-1": 86, "symmetry": "A″", "area_percent_of_strongest": "<1", "kinetic_energy_and_motion": "Ga 53%, Se 41%"}, {"frequency_cm-1": 97, "symmetry": "A′", "area_percent_of_strongest": 5, "kinetic_energy_and_motion": "Ga 69%, Se 21%"}, {"frequency_cm-1": 109, "symmetry": "A″", "area_percent_of_strongest": 3, "kinetic_energy_and_motion": "Se 59%, Ga 35%"}, {"frequency_cm-1": 110, "symmetry": "A′", "area_percent_of_strongest": 11, "kinetic_energy_and_motion": "Se 52%, Ga 44%"}, {"frequency_cm-1": 121, "symmetry": "A″", "area_percent_of_strongest": 7, "kinetic_energy_and_motion": "Ga 55%, Se 40%"}, {"frequency_cm-1": 123, "symmetry": "A′", "area_percent_of_strongest": 13, "kinetic_energy_and_motion": "Ga 42%, Se 40%, S 19%"}, {"frequency_cm-1": 150, "symmetry": "A″", "area_percent_of_strongest": 2, "kinetic_energy_and_motion": "Ga 51%, S 35%"}, {"frequency_cm-1": 170, "symmetry": "A′", "area_percent_of_strongest": 100, "kinetic_energy_and_motion": "Se 43%, S 35%, Ga 22%"}, {"frequency_cm-1": 208, "symmetry": "A″", "area_percent_of_strongest": 1, "kinetic_energy_and_motion": "Se 60%, Ga 39%; stretches Ga–Se"}, {"frequency_cm-1": 212, "symmetry": "A′", "area_percent_of_strongest": 5, "kinetic_energy_and_motion": "Se 65%, Ga 33%; stretches Ga–Se"}, {"frequency_cm-1": 214, "symmetry": "A″", "area_percent_of_strongest": 4, "kinetic_energy_and_motion": "Se 76%, Ga 22%; stretches Ga–Se"}, {"frequency_cm-1": 219, "symmetry": "A′", "area_percent_of_strongest": 8, "kinetic_energy_and_motion": "Se 63%, Ga 35%; stretches Ga–Se"}, {"frequency_cm-1": 226, "symmetry": "A″", "area_percent_of_strongest": 2, "kinetic_energy_and_motion": "Ga 63%, Se 33%; stretches Ga–Se"}, {"frequency_cm-1": 238, "symmetry": "A′", "area_percent_of_strongest": 8, "kinetic_energy_and_motion": "Ga 49%, S 26%, Se 25%"}, {"frequency_cm-1": 265, "symmetry": "A″", "area_percent_of_strongest": 1, "kinetic_energy_and_motion": "Ga 50%, S 36%"}, {"frequency_cm-1": 271, "symmetry": "A″", "area_percent_of_strongest": 1, "kinetic_energy_and_motion": "Ga 48%, Se 41%; stretches Ga–Se"}, {"frequency_cm-1": 281, "symmetry": "A′", "area_percent_of_strongest": "<1", "kinetic_energy_and_motion": "Ga 52%, Se 45%; stretches Ga–Se"}, {"frequency_cm-1": 283, "symmetry": "A″", "area_percent_of_strongest": "<1", "kinetic_energy_and_motion": "Ga 56%, Se 34%; stretches Ga–Se"}, {"frequency_cm-1": 295, "symmetry": "A′", "area_percent_of_strongest": 9, "kinetic_energy_and_motion": "Ga 51%, S 27%, Se 22%; stretches Ga–Se and Ga–S"}, {"frequency_cm-1": 304, "symmetry": "A′", "area_percent_of_strongest": 1, "kinetic_energy_and_motion": "S 62%, Ga 33%; stretches Ga–S"}, {"frequency_cm-1": 327, "symmetry": "A″", "area_percent_of_strongest": "<1", "kinetic_energy_and_motion": "S 88%; stretches Ga–S"}, {"frequency_cm-1": 333, "symmetry": "A″", "area_percent_of_strongest": 2, "kinetic_energy_and_motion": "S 77%, Ga 19%; stretches Ga–S"}, {"frequency_cm-1": 333, "symmetry": "A′", "area_percent_of_strongest": "<1", "kinetic_energy_and_motion": "S 82%, Ga 18%; stretches Ga–S"}], "optical_modes_by_where_symmetry_allows_them": {"Raman and infrared": "13A′ + 14A″"}, "mean_electronic_permittivity": 6.25}, "structure": {"cell": {"a": 11.568, "b": 6.802, "c": 7.22, "beta": 120.88}, "sites": [["Ga", "4a", 0, 0.061, 0], ["Ga", "4a", 0.1659, 0.4024, 0.4962], ["Se", "4a", 0.0278, 0.4108, 0.1043], ["Se", "4a", 0.209, 0.0944, 0.6601], ["S", "4a", 0.3668, 0.4253, 0.1241]], "relaxed_in": "r²SCAN", "starting_structure": "a calculated one from the Open Quantum Materials Database"}, "ground_state": {"method": "r²SCAN", "program": "dft", "energy_above_hull_meV_per_atom": 8, "magnetic_order": "none"}, "notes_on_the_results": {"notes": ["In the vibration at 170 cm⁻¹, with the largest move of an atom taken as 0.1 Å, the first-order changes of length include +0.02 Å for Ga–S (2.33 to 2.34 Å long) and 0.00 to +0.08 Å for Ga–Se (2.33 to 2.47 Å long, and changing most at 2.46).", "For the three strongest lines, the sites with at least 15% of the kinetic energy are: S (35%), Se1 (25%), Se2 (18%) and Ga2 (16%) in the A′ line at 170 cm⁻¹; Se2 (70%) in the A′ line at 53 cm⁻¹; Ga2 (26%), Se2 (23%), S (19%), Se1 (16%) and Ga1 (16%) in the A′ line at 123 cm⁻¹. An element's sites are numbered in the structure's order.", "With a least direct gap of only 1.65 eV in r²SCAN, the Raman strengths are rough, and in our test a gap of 1.2 eV gave ZnO the wrong strongest line. They grow fast as a gap narrows, so any error in the gap shows in them, and a laser of 2.33 eV that is near the real gap, or above it, gives other strengths, by resonance.", "Polar modes are given at their transverse frequencies, with only the Raman area that is scattered within about 15 cm⁻¹ of those. Their longitudinal and oblique waves scatter at other frequencies, up to 367 cm⁻¹, and are left out of the lines, the total and the shares."]}, "run_times": {"this_property": ["r²SCAN DFPT Γ-point phonons, permittivity and Born charges with their ground state (10 atoms, 4×4×4 k-mesh, further k-points of its own for the field's response): 61 s on 16 vCPUs (AMD EPYC).", "r²SCAN DFPT Raman tensors and χ⁽²⁾ with their ground state (10 atoms, 4×4×4 k-mesh, 6×6×6 k-mesh for the density and further k-points of its own for the field's response): 12 min on 16 vCPUs (Intel Xeon).", "Together these used 3.5 vCPU-hours."]}}